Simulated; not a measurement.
{"material": "amorphous Si₀.₇Mg₀.₃O₁.₇ on GaN", "family": "amorphous insulators on GaN and silicon carbide", "design": {"channel": "GaN", "host": "Si", "guest": "Mg", "share": 0.3, "nitrogen": 0}, "what": "one cell of amorphous Si₀.₇Mg₀.₃O₁.₇", "formula": "Mg13O75Si31", "method": "Quenched from the melt with the learned potential PET-MAD, which also gave the vibrations, and relaxed with its cell in r²SCAN (our DFT code). The gap with vibrations is from one snapshot, so its difference from the gap at rest is noisy. A gap is at Γ. It passes over one filled level for every 20 anions, and up to as many empty ones that are spread over fewer than ten atoms. The optical permittivity is from r²SCAN in VASP.", "check_against_measurements": {"summary": "Barriers for holes were compared with 18 photoemission values from three groups, mostly of simple oxides on GaN. A change of insulator within one group's values was 0.63 eV off, against 1.03 eV for predicting no change, but among the metal oxides alone it was hardly better than predicting no change. Barriers for electrons failed the same check (1.6 eV off, no better than no change), and oxynitrides, the interface's own dipole and the other properties are unchecked.", "properties": {"barrier for holes": {"bar": "missed, with an error in a change of 0.63 eV, where 0.5 was allowed and predicting no change gives 1.03", "least_change_taken_as_resolved": "0.65 eV"}}, "failed": {"barrier for electrons": "an error in a change of 1.63 eV, against a bar of 0.50 and 1.60 for predicting no change"}}, "known_limit": "Against 12 measured cases on GaN and SiC, ten of this method's conduction edges were within about 0.8 eV, as often high as low. MgO's was about 3 eV too low, and that of an oxide of Al and Ti 1.5 eV too high. So a change in the barrier for electrons between insulators was no better than predicting none.", "caveats": ["By our own rule, a cell is partly crystallised if its cations' strongest Bragg peak is over half a perfect crystal's. Glassy ones have 0.15 to 0.4 of it, and some lie between.", "The hybrid's gaps of these glasses can miss those of real films by about 2 eV either way. Silica's is 9.9 eV against a measured 8.9 (Afanas'ev and Stesmans, 2000), and MgO's barriers on GaN are 2.3 eV for holes and 0.1 for electrons, against a measured 1.2 and 2.8 (Supardan and colleagues, 2019)."], "quench_ps": 13.8, "partly_crystallised": false, "density_g_cm3": 2.338, "optical_permittivity_zz": 2.221, "gap_ev": {"r2scan": 4.66, "hse06": 5.754, "dielectric_dependent_pbe0": 8.531, "dielectric_dependent_pbe0_with_vibrations": 8.259}, "cations": {"Mg": {"anions_around": 4.231, "median_bond_angstrom": 2.013}, "Si": {"anions_around": 4.032, "median_bond_angstrom": 1.622}}, "largest_force_left_ev_angstrom": 0.037, "structure_from_learned_potential": {"lattice_angstrom": [[11.934, 0.0, 0.0], [0.0, 11.934, 0.0], [0.0, 0.0, 11.934]], "sites_fractional": [["O", 0.6758, 0.1596, 0.4643], ["Si", 0.8042, 0.1756, 0.4132], ["Si", 0.9782, 0.0002, 0.4889], ["Mg", 0.583, 0.1385, 0.3107], ["Si", 0.4081, 0.132, 0.1216], ["O", 0.9495, 0.4612, 0.9333], ["O", 0.7935, 0.2496, 0.2866], ["O", 0.7346, 0.3369, 0.1044], ["O", 0.7377, 0.2561, 0.9043], ["Si", 0.7801, 0.8042, 0.1519], ["O", 0.5817, 0.2963, 0.2721], ["Si", 0.6993, 0.3425, 0.2385], ["O", 0.7958, 0.0551, 0.9729], ["O", 0.7179, 0.2106, 0.6798], ["Si", 0.4744, 0.6016, 0.0926], ["Si", 0.571, 0.7191, 0.4376], ["O", 0.3405, 0.3581, 0.9165], ["Mg", 0.1697, 0.6726, 0.6179], ["O", 0.8918, 0.5126, 0.4782], ["Si", 0.2944, 0.4902, 0.5663], ["O", 0.2646, 0.9848, 0.4026], ["O", 0.9612, 0.3771, 0.3], ["O", 0.66, 0.469, 0.6037], ["O", 0.5289, 0.0813, 0.1547], ["O", 0.5106, 0.1432, 0.612], ["O", 0.6222, 0.8392, 0.4699], ["Si", 0.6483, 0.1313, 0.6033], ["O", 0.2644, 0.7964, 0.6773], ["Si", 0.0746, 0.437, 0.2401], ["O", 0.4305, 0.4867, 0.5839], ["O", 0.1778, 0.3731, 0.3037], ["O", 0.5693, 0.656, 0.5581], ["Si", 0.5475, 0.539, 0.6251], ["O", 0.7347, 0.4703, 0.2708], ["O", 0.8119, 0.8191, 0.0069], ["O", 0.3279, 0.0981, 0.2279], ["O", 0.9893, 0.9572, 0.3606], ["O", 0.4776, 0.0402, 0.3907], ["Mg", 0.2679, 0.1992, 0.9107], ["Si", 0.8557, 0.9387, 0.937], ["O", 0.9286, 0.2518, 0.0094], ["O", 0.9302, 0.1419, 0.8285], ["Si", 0.2101, 0.0782, 0.4845], ["Si", 0.1717, 0.3231, 0.431], ["Si", 0.8475, 0.5078, 0.8562], ["O", 0.4614, 0.775, 0.7806], ["Mg", 0.7689, 0.3499, 0.6351], ["Mg", 0.1404, 0.8691, 0.7608], ["Si", 0.6864, 0.3592, 0.9791], ["O", 0.6014, 0.5841, 0.139], ["O", 0.4129, 0.6902, 0.1714], ["O", 0.0547, 0.3598, 0.4908], ["O", 0.0555, 0.3751, 0.115], ["Mg", 0.7973, 0.5682, 0.5917], ["O", 0.5369, 0.5714, 0.7589], ["O", 0.1242, 0.122, 0.956], ["Si", 0.6947, 0.5951, 0.2375], ["Mg", 0.5251, 0.9155, 0.1337], ["O", 0.213, 0.915, 0.0562], ["O", 0.8322, 0.724, 0.6095], ["O", 0.0376, 0.7581, 0.7069], ["O", 0.6521, 0.729, 0.8669], ["Mg", 0.9273, 0.2505, 0.1821], ["Mg", 0.7499, 0.8667, 0.5743], ["O", 0.4461, 0.7272, 0.3875], ["Si", 0.3235, 0.9382, 0.9864], ["Si", 0.3931, 0.1037, 0.6713], ["O", 0.6593, 0.8473, 0.17], ["O", 0.2705, 0.3662, 0.5121], ["O", 0.297, 0.1161, 0.5776], ["O", 0.44, 0.8799, 0.0074], ["O", 0.2381, 0.751, 0.3041], ["O", 0.9886, 0.9605, 0.9446], ["Si", 0.9621, 0.7674, 0.5944], ["O", 0.8184, 0.873, 0.8215], ["Si", 0.3684, 0.0046, 0.3192], ["Mg", 0.2333, 0.4259, 0.8202], ["O", 0.1227, 0.3367, 0.8978], ["O", 0.4774, 0.6392, 0.9617], ["O", 0.9741, 0.0866, 0.1817], ["O", 0.7331, 0.4736, 0.9234], ["O", 0.2933, 0.9125, 0.8502], ["Si", 0.5278, 0.6764, 0.8433], ["O", 0.3553, 0.1566, 0.7837], ["Mg", 0.0959, 0.0168, 0.0837], ["Mg", 0.5262, 0.9591, 0.5276], ["O", 0.0764, 0.5663, 0.2504], ["Si", 0.8436, 0.178, 0.9258], ["O", 0.0969, 0.0184, 0.7551], ["Si", 0.9334, 0.3952, 0.4381], ["O", 0.5536, 0.3598, 0.9763], ["O", 0.419, 0.9611, 0.6693], ["O", 0.8795, 0.887, 0.1908], ["O", 0.9191, 0.901, 0.5629], ["Si", 0.365, 0.7573, 0.2804], ["O", 0.2344, 0.5138, 0.6887], ["O", 0.4031, 0.89, 0.2514], ["Si", 0.0444, 0.0699, 0.8613], ["O", 0.6514, 0.6521, 0.3514], ["O", 0.1009, 0.0202, 0.5374], ["O", 0.3505, 0.0793, 0.0071], ["O", 0.6662, 0.998, 0.6135], ["Si", 0.7805, 0.7528, 0.8788], ["O", 0.4096, 0.4826, 0.0918], ["O", 0.2401, 0.5879, 0.4916], ["Mg", 0.1344, 0.6553, 0.3739], ["O", 0.8568, 0.6456, 0.8653], ["O", 0.8379, 0.3031, 0.4788], ["Si", 0.4249, 0.3687, 0.0197], ["O", 0.7959, 0.6736, 0.1846], ["O", 0.1745, 0.1886, 0.4153], ["O", 0.8473, 0.4698, 0.7281], ["Si", 0.9052, 0.0001, 0.2629], ["O", 0.7955, 0.0558, 0.321], ["Si", 0.3632, 0.858, 0.7436], ["Si", 0.0223, 0.3577, 0.9816], ["O", 0.3976, 0.2643, 0.102], ["O", 0.9017, 0.1115, 0.4904], ["O", 0.0454, 0.7169, 0.5019]]}, "structure_after_r2scan": {"lattice_angstrom": [[12.016, 0.065, 0.062], [0.065, 11.972, -0.061], [0.062, -0.061, 11.786]], "sites_fractional": [["O", 0.6754, 0.1588, 0.4624], ["Si", 0.8042, 0.1731, 0.4114], ["Si", 0.9781, 0.9995, 0.4928], ["Mg", 0.574, 0.1472, 0.3161], ["Si", 0.4081, 0.1354, 0.1223], ["O", 0.9438, 0.4587, 0.936], ["O", 0.7929, 0.2482, 0.2831], ["O", 0.7205, 0.3331, 0.1015], ["O", 0.7399, 0.2569, 0.8998], ["Si", 0.7802, 0.8047, 0.1531], ["O", 0.5822, 0.303, 0.2825], ["Si", 0.6983, 0.3425, 0.2389], ["O", 0.7967, 0.0559, 0.9743], ["O", 0.7116, 0.2142, 0.6794], ["Si", 0.4768, 0.6022, 0.0906], ["Si", 0.5712, 0.7206, 0.4369], ["O", 0.3329, 0.3575, 0.918], ["Mg", 0.1717, 0.6724, 0.6184], ["O", 0.889, 0.5101, 0.4775], ["Si", 0.2957, 0.4896, 0.5659], ["O", 0.2634, 0.986, 0.4032], ["O", 0.9629, 0.373, 0.2995], ["O", 0.66, 0.4715, 0.5986], ["O", 0.5281, 0.0855, 0.1566], ["O", 0.5091, 0.1412, 0.6082], ["O", 0.6282, 0.8366, 0.4717], ["Si", 0.6466, 0.1321, 0.6026], ["O", 0.266, 0.7956, 0.6768], ["Si", 0.0747, 0.4344, 0.2397], ["O", 0.4307, 0.4845, 0.5824], ["O", 0.1774, 0.3713, 0.3039], ["O", 0.5628, 0.6567, 0.557], ["Si", 0.5462, 0.5389, 0.622], ["O", 0.7385, 0.4698, 0.2661], ["O", 0.8094, 0.8213, 0.0066], ["O", 0.3284, 0.1035, 0.231], ["O", 0.9908, 0.9531, 0.3635], ["O", 0.4762, 0.039, 0.3908], ["Mg", 0.2643, 0.1982, 0.911], ["Si", 0.8561, 0.939, 0.9364], ["O", 0.9258, 0.2514, 0.0125], ["O", 0.9316, 0.1405, 0.8289], ["Si", 0.2078, 0.0794, 0.4869], ["Si", 0.1704, 0.3229, 0.4325], ["Si", 0.8434, 0.5069, 0.8586], ["O", 0.4642, 0.7766, 0.7757], ["Mg", 0.7654, 0.3512, 0.6337], ["Mg", 0.1438, 0.8676, 0.7673], ["Si", 0.6806, 0.3579, 0.9741], ["O", 0.6028, 0.5822, 0.1352], ["O", 0.4149, 0.6901, 0.1723], ["O", 0.0532, 0.3602, 0.4929], ["O", 0.0584, 0.373, 0.1127], ["Mg", 0.7977, 0.5694, 0.5939], ["O", 0.5374, 0.5716, 0.7576], ["O", 0.1221, 0.1216, 0.9601], ["Si", 0.6953, 0.5934, 0.2338], ["Mg", 0.5289, 0.9197, 0.1346], ["O", 0.2183, 0.9129, 0.0555], ["O", 0.8355, 0.7242, 0.6149], ["O", 0.04, 0.7589, 0.7122], ["O", 0.6537, 0.732, 0.8606], ["Mg", 0.9325, 0.244, 0.1854], ["Mg", 0.7527, 0.8672, 0.5781], ["O", 0.4478, 0.7386, 0.3884], ["Si", 0.3285, 0.9398, 0.9864], ["Si", 0.3931, 0.1026, 0.6699], ["O", 0.6609, 0.8504, 0.1752], ["O", 0.2687, 0.3656, 0.5135], ["O", 0.2947, 0.1179, 0.5794], ["O", 0.446, 0.8846, 0.0059], ["O", 0.2397, 0.7516, 0.3054], ["O", 0.9883, 0.9591, 0.9445], ["Si", 0.9645, 0.7673, 0.5993], ["O", 0.8204, 0.8727, 0.8193], ["Si", 0.3671, 0.0067, 0.3194], ["Mg", 0.227, 0.4247, 0.8199], ["O", 0.1158, 0.3327, 0.8917], ["O", 0.4799, 0.6445, 0.9604], ["O", 0.9796, 0.0816, 0.1839], ["O", 0.7282, 0.474, 0.9244], ["O", 0.2977, 0.914, 0.8494], ["Si", 0.5303, 0.6793, 0.8402], ["O", 0.3581, 0.1546, 0.786], ["Mg", 0.1008, 0.0138, 0.0853], ["Mg", 0.5304, 0.9586, 0.5253], ["O", 0.0754, 0.5632, 0.2524], ["Si", 0.8432, 0.178, 0.9265], ["O", 0.1021, 0.0169, 0.7576], ["Si", 0.9325, 0.3927, 0.4385], ["O", 0.5486, 0.3569, 0.9625], ["O", 0.4189, 0.9604, 0.6643], ["O", 0.8811, 0.8839, 0.1915], ["O", 0.9216, 0.9006, 0.5685], ["Si", 0.3655, 0.7612, 0.2803], ["O", 0.2352, 0.5157, 0.6899], ["O", 0.3999, 0.893, 0.2474], ["Si", 0.0447, 0.0689, 0.8635], ["O", 0.6486, 0.6496, 0.3491], ["O", 0.0993, 0.0227, 0.5403], ["O", 0.3494, 0.081, 0.0088], ["O", 0.6675, 0.9997, 0.6138], ["Si", 0.7809, 0.7539, 0.8771], ["O", 0.4124, 0.4844, 0.0874], ["O", 0.2426, 0.5862, 0.4897], ["Mg", 0.1374, 0.6542, 0.373], ["O", 0.855, 0.6442, 0.8688], ["O", 0.8387, 0.3003, 0.4774], ["Si", 0.4235, 0.369, 0.0154], ["O", 0.7943, 0.6733, 0.1813], ["O", 0.1721, 0.1886, 0.4167], ["O", 0.8443, 0.4693, 0.7284], ["Si", 0.9096, 0.9961, 0.2641], ["O", 0.8005, 0.0552, 0.3202], ["Si", 0.3649, 0.8582, 0.7401], ["Si", 0.0183, 0.3554, 0.9807], ["O", 0.4006, 0.2673, 0.1023], ["O", 0.8989, 0.109, 0.4934], ["O", 0.0463, 0.715, 0.5042]]}, "run_times": ["r²SCAN and HSE06 on the channel's crystal in our DFT code (4 atoms): 11 s on 16 vCPUs (Intel Xeon).", "melt, quench and vibrations of the glass with PET-MAD, 6 runs (119 atoms): 2,478 to 2,575 s each on 4 vCPUs (AMD EPYC).", "r²SCAN relaxation of the glass in our DFT code, 6 runs (119 atoms): 84 to 289 s each on 16 vCPUs (AMD EPYC).", "levels of the glass in our DFT code, once with HSE06 and twice with dielectric-dependent PBE0, 6 runs (119 atoms): 257 to 471 s each on 16 vCPUs (AMD EPYC, Intel Xeon).", "melt and quench of the insulator on the channel with PET-MAD, 10 runs (304 atoms): 686 to 1,648 s each on 16 vCPUs (AMD EPYC, Intel Xeon).", "r²SCAN relaxation of the stack in our DFT code, 10 runs (394 atoms): 387 to 840 s each on 16 vCPUs (Intel Xeon)."]}